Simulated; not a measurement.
{"formula": "CsNaVTe3", "space_group": "Cmcm", "property": "magnetic ordering temperature, exchange couplings and magnons", "method": {"name": "r²SCAN+rVV10 fit to collinear orders' energies, with a classical Monte Carlo", "program": "The DFT code and UppASD 6.0.2", "known_error": "On insulators in our tests, it came within a quarter of the measured ordering temperature for 8 of 17, and was mostly too high."}, "notes": ["The couplings are from the energies of collinear orders, with the relaxed crystal held. 14 runs were made, in cells of up to 24 atoms. The k-meshes have 24 to 48 points.", "The Curie–Weiss temperature is much rougher than an ordering temperature, and can have the wrong sign where couplings compete.", "A coupling's neighbours are the number of such pairs that an atom of its first site has, on average.", "With the same couplings, quantum spins S would have mean-field and Curie–Weiss temperatures (S + 1)/S times as large as these classical ones.", "The values leave out spin–orbit coupling.", "The remaining notes are on the crystal's structure and ground state.", "Without a U, the gap in r²SCAN+rVV10 of a compound with moments on an open d shell can be several times too narrow.", "r²SCAN+rVV10 can choose the wrong magnetic order, or give one to a crystal that really has none."], "caution": "Some of these results are doubtful; see the notes after them.", "values": {"neel_temperature_K": null, "mean_field_temperature_K": 264, "curie_weiss_temperature_K": 248, "model_keeps_the_order": true, "magnon_bandwidth_meV": 290, "fastest_magnon_speed_km_per_s": 12, "mean_spins_with_what_they_induce_μB": {"V": 1.0}, "chief_couplings": [{"pair": "V–V", "distance_Å": 4.15, "neighbours": 2, "spins": "parallel", "J_meV": 35.4}, {"pair": "V–V", "distance_Å": 7.62, "neighbours": 2, "spins": "parallel", "J_meV": -2.2}, {"pair": "V–V", "distance_Å": 7.8, "neighbours": 4, "spins": "half opposed", "J_meV": -0.47}, {"pair": "V–V", "distance_Å": 8.06, "neighbours": 2, "spins": "opposed", "J_meV": -0.9}, {"pair": "V–V", "distance_Å": 8.18, "neighbours": 4, "spins": "half opposed", "J_meV": 0.38}]}, "structure": {"cell": {"a": 8.063, "b": 14.235, "c": 7.623}, "sites": [["Cs", "4c", 0, 0.2371, 0.25], ["Na", "4c", 0, 0.5579, 0.25], ["V", "4c", 0, 0.9425, 0.25], ["Te", "4c", 0, 0.7684, 0.25], ["Te", "8e", 0.2157, 0, 0]], "relaxed_in": "r²SCAN+rVV10", "starting_structure": "a calculated one from the Alexandria database"}, "ground_state": {"method": "r²SCAN+rVV10", "program": "dft", "energy_above_hull_meV_per_atom": 71, "magnetic_order": "antiferromagnetic"}, "notes_on_the_results": {"notes": ["They are fitted to E = −Σ J e·e over pairs of unit vectors, so a positive J favours parallel spins. There are 5 couplings, out to 8.2 Å, which take in those of longer bonds. The fit misses the energies by 0.12 meV per spin, where those energies span 74 meV per spin.", "All of one atom's couplings add up to: V +68.4 meV. In such a sum each counts as positive where it favours this order. In the model, parallel spins lie 2.1 meV per spin above this order, with the structure held.", "This order isn't quite stable in the model, but cooling it in UppASD finds nothing that is lower by a thousandth of its energy.", "In a classical Monte Carlo (UppASD) it orders at 37 K, against 264 K in mean field. Its couplings of over a twentieth of the strongest join the spins only into chains. The Monte Carlo's figure then rests on what little holds the order together, and on the shape of the sample that was simulated, so it isn't given as a value. Whether and where the real crystal orders would also depend on quantum fluctuations and on the anisotropy, which is left out.", "The magnons are from linear spin-wave theory without anisotropy. The long waves' speed in the slowest direction couldn't be settled."]}, "run_times": {"this_property": ["r²SCAN+rVV10 single point, 12 runs (24 atoms, 24 k-points, spin-polarised): 16 to 27 s each on 16 vCPUs (Intel Xeon), summing to 4.2 min.", "r²SCAN+rVV10 single point, 2 runs (12 atoms, 48 k-points, spin-polarised): 37 to 40 s each on 4 vCPUs (Intel Xeon).", "UppASD, classical Heisenberg Monte Carlo temperature scan with the model's ground state and spin waves (4 spins and 28 couplings per cell, supercells of some thousands of spins): 21 s on 16 vCPUs (AMD EPYC).", "Together these used 78 vCPU-minutes."]}}